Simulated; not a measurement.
{"formula": "Zr2SnN", "space_group": "R-3m", "property": "Bader charges", "method": {"name": "r²SCAN, with Bader's analysis of the density", "program": "our DFT code", "known_error": "In our tests on over 100 crystals, our DFT code's and VASP's mean charges of an element differed by 0.01 e in the median, and by about 0.3 e at most, in perchlorates, where our DFT code's match a calculation with all the electrons."}, "notes": ["A Bader charge is not an oxidation state: in a salt it's usually smaller, and in an alloy it also counts how the atoms share the space.", "Our own script averages the atoms' charges, and gives any maximum of the density on a bond between two like atoms of a non-metal or metalloid to those atoms.", "Electrons between the atoms, as in an electride, count as an atom's unless the density has a maximum there.", "The values leave out spin–orbit coupling."], "structure": {"cell": {"a": 3.31, "c": 22.085}, "sites": [["Zr", "6c", 0, 0, 0.2226], ["Sn", "3a", 0, 0, 0], ["N", "3b", 0, 0, 0.5]], "relaxed_in": "r²SCAN", "starting_structure": "a calculated one from the Alexandria database"}, "values": {"mean_charges_e": {"Zr": 1.49, "Sn": -0.99, "N": -1.99}, "mean_basin_volumes_Å3": {"Zr": 14.6, "Sn": 27.9, "N": 12.7}}, "ground_state": {"method": "r²SCAN", "program": "our DFT code", "energy_above_hull_meV_per_atom": 116, "magnetic_order": "none"}, "run_times": {"this_property": ["Our DFT code, r²SCAN single point with Bader charges (4 atoms, 3,200 k-points): 17 s on 4 vCPUs (Intel Xeon)."]}}